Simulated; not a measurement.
{"formula": "Sc12ZnIn3", "space_group": "P4/mmm", "property": "orbital make-up of the electronic states", "method": {"name": "r²SCAN, with Löwdin's projections of the states", "program": "our DFT code", "known_error": "In our tests on 61 crystals, our DFT code and VASP agreed within 0.05 eV on a centre and 1 point on a share nine times in ten, but another choice of orbitals often changes a share by 10 to 60% of itself, and typically moves a centre by 0.1 eV, or by 0.3 for an early metal's d and 0.7 for a metal's p."}, "notes": ["Our DFT code projects the states on free atoms' orbitals, made orthogonal by Löwdin's method, and our own script averages over energy, so counts and shares are approximate.", "A shell's centre is the mean energy of the middle 80% of its filled states, over all its element's atoms, and its marks are the means around their 10% and 90% points. Its count includes its share of the bonds, so a formally empty shell has one too.", "In our tests against measurement (in arXiv:1505.05245 and arXiv:2007.11150), r²SCAN put the d states of Zn and Cd 1.6 to 3.2 eV too high.", "Energies are from the Fermi level, and states are counted down to −17 eV. A shell may have gaps between its marks, so its centre is a mean and needn't be a level. Weight in a distant band can pull a mark far out, and the centre too.", "Densities of states are of both spins, and are converged to about 5%, except beside narrow peaks and in dips. Those at the Fermi level are averaged over about 0.1 eV, so beside a steep edge they take in its tail.", "The rest of the states lies in shells that aren't named, such as most elements' outer s, or in no orbital, as between the atoms. Most metals' empty p shells aren't projected on, so their neighbours' counts and shares take in part of that weight.", "The d shell of Sc is wide enough to take in part of the neighbours' states, so its weight in the filled states and at the Fermi level can be too high.", "These states are calculated without spin–orbit coupling, which would split In 5p.", "The remaining notes are on the crystal's structure and ground state.", "r²SCAN can give a metal moments that are too large, or that the real one lacks, and can choose the wrong order."], "structure": {"cell": {"a": 4.5, "c": 17.917}, "sites": [["Sc", "1a", 0, 0, 0], ["Sc", "1b", 0, 0, 0.5], ["Sc", "2g", 0, 0, 0.2463], ["Sc", "4i", 0, 0.5, 0.1192], ["Sc", "4i", 0, 0.5, 0.3732], ["Zn", "1c", 0.5, 0.5, 0], ["In", "1d", 0.5, 0.5, 0.5], ["In", "2h", 0.5, 0.5, 0.2461]], "relaxed_in": "r²SCAN", "starting_structure": "a calculated one from the Alexandria database"}, "values": {"filled_shells": {"Sc 3d": {"electrons_per_atom": 1.9, "centre_eV": -1.01, "lower_mark_eV": -3.1, "upper_mark_eV": -0.2}, "Zn 3d": {"electrons_per_atom": 9.9, "centre_eV": -6.69, "lower_mark_eV": -6.7, "upper_mark_eV": -6.6}, "In 5s": {"electrons_per_atom": 1.3, "centre_eV": -5.87, "lower_mark_eV": -6.8, "upper_mark_eV": -3.6}, "In 5p": {"electrons_per_atom": 2.9, "centre_eV": -1.89, "lower_mark_eV": -3.6, "upper_mark_eV": -0.7}}, "states_at_the_fermi_level_per_eV_per_atom": 0.72, "mean_states_per_eV_per_atom_in_ranges_from_the_fermi_level": {"−1.5 to 0 eV": 1.01, "−0.3 to 0 eV": 1.06, "0 to 0.3 eV": 0.69, "0 to 1.5 eV": 1.13}, "shares_at_the_fermi_level_percent": {"Sc 3d": 85, "In 5p": 4, "the rest": 11}, "states_at_the_fermi_level_per_eV_per_atom_of_its_element": {"Sc 3d": 0.82, "Zn 3d": 0.014, "In 5s": 0.004, "In 5p": 0.16}}, "ground_state": {"method": "r²SCAN", "program": "our DFT code", "energy_above_hull_meV_per_atom": 44, "magnetic_order": "ferromagnetic"}, "notes_on_the_results": {"notes": ["Within 1.5 eV of the Fermi level the density of states, per eV and atom and averaged over about 0.1 eV, is highest (1.88) at +0.90 eV. It stays above half of that from +0.53 to +1.28 eV. Within 1.5 eV of the Fermi level it is lowest (0.57) at the lower end of that range."]}, "run_times": {"this_property": ["Our DFT code, r²SCAN single point with density of states (16 atoms, 192 k-points, 900-point k-mesh for the density of states, spin-polarised): 80 s on 16 vCPUs (AMD EPYC)."]}}